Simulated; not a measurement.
{"defect": "C in place of Si (an antisite)", "passivant": "H", "place": "0.7 Å into the 4H-SiC from interface 1, the Si face, (0001), of 4H-SiC under nitrided SiO₂", "stack": "nitrided SiO₂ on the polar faces of 4H-SiC", "series": ["H beside C on the Si site of 4H-SiC in a stack of nitrided SiO₂ on the polar faces of 4H-SiC, by its depth at interface 1, the Si face, (0001), of 4H-SiC under nitrided SiO₂"], "model": "The clean cell has 283 atoms and is 11.1 × 11.1 Å in the plane. It repeats 15 Å of 4H-SiC and 12 Å of amorphous SiO₂, with no vacuum. In the plane the 4H-SiC has r²SCAN's lattice constant (a = 3.078 Å). The film is one small, fully bonded network of about 2.3 g/cm³, which stands in for the glass. It has five N atoms near interface 1, but its band edges and permittivity are taken as the pure oxide's. Interface 1 has six Si–O and five Si–N bonds to the film, with one C adatom on three Si. Interface 2 has three C–Si and three C–O bonds to the film, with eight threefold N atoms in place of C. The cell is one of 48 networks that were annealed by switching bonds under a model of springs, with three H atoms on chosen sorts of site. The learned potential PET-MAD relaxed the lowest, and r²SCAN chose among eight for a low energy, a clean gap, a small field in the channel and a usual density. The cell was aged until 47 anneals and pushes with PET-MAD proposed nothing that r²SCAN put 0.01 eV lower. r²SCAN then relaxed its atoms and its period. A real interface has many local structures, and this is only one.", "method": "Plane-wave PAW DFT in our DFT code, with waves that fade out about a cutoff of 510 eV and end at 561, the one k-point (¼, ¼, ¼) and 0.01 eV of Gaussian smearing. The meta-GGA r²SCAN and the screened hybrid HSE06 each relaxed all the atoms, at a fixed lattice. The learned potential PET-MAD, which knows no charge, relaxed 54 starts of the bare defect and 86 with the passivant, and proposed their forms. Rough neutral single points, and then the relaxed states' orbitals, suggested which charges could be stable with the Fermi level between about -1.6 and 4.7 eV on HSE06's scale below. No charge past ±4 was tried, nor past ±2 in a cell that differs from the clean one only by an O atom or an added H. r²SCAN relaxed the likeliest forms, and any that were built by rule, with the charge +2, +1, 0, −1 or −2 when bare and +3, +2, +1, 0, −1, −2 or −3 with the passivant. In each charge that the bare defect or the passivated one held, it also relaxed any new form among the lowest two that another learned potential found from those forms and 32 or more distortions. For the bare and the passivated defect that search had two rounds, whose starts and forms are counted together, repeats included. The second had more and other distortions, and handed up to twice as many forms to r²SCAN. In the end, in the model of the images, one Gaussian and its dipole were replaced, unless that gave a lower energy, by three Gaussian charges of either sign, at the defect's centre and 4 Å above and below it, which add up to its own and are fitted to the far atoms' potential. The forms were then ranked again. HSE06 relaxed the lowest of them, and further starts. Each charge's lowest state was then solved again with a free spin and a search for lower electronic states. A charge counts only if it stays at the defect, and its periodic images are removed by this study's own solution of Komsa and Pasquarello's model for layered dielectrics. The single points are only of the charges that HSE06 holds. So small a cell can't show a shallow level. A layer's band edges are calculated apart, in the same functional on a k-mesh, and lined up by the potential at its inner atoms. They are the bulk material's, and lack a thin layer's confinement, though a monolayer's are those of the lone sheet. A crystal's have r²SCAN's shift from spin–orbit coupling, which nothing else has, and a glass's lie in the tails of its bands. No energy has vibrations or temperature.", "known_errors": "Against 10 measured activation energies of H₂'s reaction with dangling bonds and of the H's loss, with zero-point terms, HSE06 was 0.35 eV off on average (16% of their size). That missed our marks, but beat predicting no change between like cases. The others' mean misses were: HISS 0.36 eV (17%), r²SCAN 0.39 eV (18%). At the Si and Ge of a channel, its barriers counted from H₂ in the gas were on average 0.33 eV too low (21%), and its energies to free an H atom 0.48 eV too high (18%). Some of the measured barriers count from H₂ dissolved in the oxide, which could move that first error by 0.1 eV (6%) either way. Those are all in Si, SiGe, SiC or SiO₂, and no other material's, passivant's or step's energy was checked. r²SCAN's anharmonic X–H stretches were on average 2.6% from 12 measured ones, some of them on free surfaces. That failed our check, as it did no better between like cases than predicting no change. Against 10 measured levels of dangling bonds at Si and SiC under SiO₂, HSE06 was 0.58 eV off on average (28% of the gap). That failed our check, as it did no better between like cases than predicting no change. On Si its +1/0 levels were on average 0.31 eV too low (28%), and its 0/−1 levels 0.13 eV too high (12%). On SiC those of a C adatom over a second-layer C, which may not be the measured centre, were 2.01 eV too high (62%). On the hollow site, which was tried afterwards, its +1/0 level was 0.43 eV too low (13%), and its 0/−1 level 0.92 eV too high (28%). Against 46 measured levels of main-group defects in bulk crystals, placed in the middle of such stacks' channels, HSE06 gave a value for 43, and was 0.13 eV off on average (7% of the gap). That missed our marks, but beat predicting no change between like cases. Against 24 measured levels of transition metals placed likewise, HSE06 was 0.18 eV off on average (13% of the gap). That passed our check. Against 9 measured levels in insulators, which are less surely assigned, HSE06 gave a value for 7, and was 0.54 eV off on average (8% of the insulator's calculated gap), mostly too low. That missed our marks, but beat predicting no change between like cases. Against 36 measured valence offsets at insulators, HSE06 was 0.73 eV off on average (36% of their size), mostly too low. That missed our marks, but beat predicting no change between like cases. HSE06's isotropic hyperfine couplings were a median of 22% from 9 measured ones. That missed our marks, but beat predicting no change between like cases. A 4×4 k-mesh moved r²SCAN's formation energies of seven defects by up to 0.03 eV (about 1%) in a stack on Si that is 12 Å wide, and a Si vacancy's by 0.18 eV (about 5%) in one of 11 Å. The search for forms had one round unless the method says two, and it can miss a lower one, above all in a glass. After one round, a harder search put some charge over 0.1 eV lower in r²SCAN in 18 of 70 random defects, by 0.55 eV on average (19% of those formation energies) and up to 1.3. After two, a third round did so in 8 of 50 others, by 0.47 eV on average (23% of those formation energies) and up to 1.0. A state with fewer than two unpaired electrons had our DFT code's light search for lower electronic states, and its standard one lowered none of 180 such states. In 139 defects, VASP's r²SCAN levels on the same structures differed by 0.02 eV on average (0.8% of the first layer's HSE06 gap). In 73 cases drawn at random, a wider search from another seed found a passivated form over 0.1 eV lower in r²SCAN for 21, by up to 3.44 eV (74% of its binding energy). In 69 cases, VASP's r²SCAN binding energy on the same structures differed by 0.03 eV on average (0.5%).", "notes": ["In HSE06's charge +3, +2, +1 and 0 the passivant isn't bonded to C284, as it is in the rest. A level between the two sorts moves the passivant, which may have a barrier.", "The lone interstitial: In HSE06's charge +1 it brings the new bonds Si106–H284 and C121–H284. In HSE06's charge −1 it brings the new bonds Si76–H284, Si81–H284, Si87–H284 and Si116–H284.", "At a level outside the gap of 4H-SiC, one of the two charges would in time give its carrier to those bands. It stays at the defect here, since this thin cell's gap is wider or its own atoms hold it.", "With the passivant: The defect may have further levels in its own layer's wider gap, since a charge whose orbital lies in the bands of 4H-SiC can't be kept on it here.", "With the passivant: In charge +3 it lies 0.4 Å into the amorphous SiO₂ from interface 1, the Si face, (0001), of 4H-SiC under nitrided SiO₂.", "With the passivant: In charge +2 it lies 0.4 Å into the amorphous SiO₂ from interface 1, the Si face, (0001), of 4H-SiC under nitrided SiO₂.", "The interstitial H that some binding energies count from isn't at the named place in every charge. In HSE06 its charge −1 lies 7.1 Å into the 4H-SiC."], "conventions": "Edges, levels and orbitals count from each functional's own valence edge of 4H-SiC, where that layer comes nearest to the bare defect, though a lone interstitial inside that layer counts from the edge at its own place. A built-in field makes that edge vary with depth, which moves any energy that changes the charge. A binding energy is what it takes to remove the passivant, and a reaction energy is negative where passivation gives energy off. An energy at an edge or at mid-gap has the Fermi level there in 4H-SiC, and each defect in its lowest held charge. Atoms keep their numbers in the clean stack, added ones follow those, and z runs across the layers. Each near atom is at its periodic image nearest the defect, so a bond may cross the cell's edge. An IAO charge is an atom's charge in our DFT code's intrinsic atomic orbitals.", "band_edges_eV": {"HSE06": {"4H-SiC": {"valence": 0.0, "conduction": 3.13}, "amorphous SiO₂": {"valence": -2.55, "conduction": 4.92}}, "HISS": {"4H-SiC": {"valence": 0.0, "conduction": 3.67}, "amorphous SiO₂": {"valence": -2.93, "conduction": 5.61}}, "TASK": {"4H-SiC": {"valence": 0.0, "conduction": 2.96}, "amorphous SiO₂": {"valence": -2.39, "conduction": 6.11}}, "r²SCAN": {"4H-SiC": {"valence": 0.0, "conduction": 2.6}, "amorphous SiO₂": {"valence": -2.12, "conduction": 4.24}}, "G₀W₀ from HSE06, in the bulk crystal, on HSE06's scale, with no like correction to the defect's levels": {"known_error": "G₀W₀'s edges aren't shown to be better than the hybrids'. It has no vertex terms or vibrations, its gap of Si is 1.41 eV, or 26% over the 1.12 measured at room temperature, and a start from r²SCAN made seven crystals' gaps 6 to 15% narrower.", "4H-SiC": {"valence": -0.68, "conduction": 3.01}}}, "binding_energy_eV": {"against a free H atom": {"with both in charge +2": {"HSE06": 3.52, "HISS": 3.82}, "with both in charge +1": {"HSE06": 4.07, "HISS": 3.95, "r²SCAN": 4.15}, "with both in charge 0": {"HSE06": 2.9, "HISS": 3.0, "r²SCAN": 3.11}, "with both in charge −1": {"HSE06": 3.57, "HISS": 3.63, "r²SCAN": 3.52}, "at the valence edge": {"HSE06": 4.07, "HISS": 3.95, "r²SCAN": 4.15}, "at mid-gap": {"HSE06": 2.9, "HISS": 3.0, "r²SCAN": 3.11}, "at the conduction edge": {"HSE06": 3.48, "HISS": 3.63, "r²SCAN": 3.52}}, "against interstitial H, as found at one place 4.9 Å into the 4H-SiC": {"at the valence edge, where HSE06 gives that the charge +1": {"HSE06": 2.42, "r²SCAN": 2.83}, "at mid-gap, where HSE06 gives that the charge +1": {"HSE06": 2.82, "r²SCAN": 3.09}, "at the conduction edge, where HSE06 gives that the charge −1": {"HSE06": 2.26, "r²SCAN": 2.37}}}, "reaction_energy_at_mid-gap_eV": {"exchanging atoms with H₂ molecules": {"HSE06": -0.64, "HISS": -0.74, "r²SCAN": -0.78}}, "effect on the gap of 4H-SiC": {"bare, it has a deep level in the gap; with the passivant, it has a deep level in the gap": ["HSE06", "HISS", "TASK", "r²SCAN"]}, "lowest_held_charges_as_the_Fermi_level_rises_through_that_gap": {"bare": {"HSE06": ["+1", "0"], "HISS": ["+1", "0", "−1"], "TASK": ["+1", "0", "−1", "−2"], "r²SCAN": ["+1", "0", "−1"]}, "passivated": {"HSE06": ["+1", "0", "−1"], "HISS": ["+1", "0", "−1"], "TASK": ["+1", "0", "−1"], "r²SCAN": ["+1", "0", "−1"]}}, "charge_transition_levels_eV": {"bare": {"+2/+1": {"HSE06": -0.46, "HISS": -0.43, "TASK": -0.78}, "+1/0": {"HSE06": 0.34, "HISS": 0.78, "TASK": 0.02, "r²SCAN": 0.07}, "0/−1": {"HSE06": 3.22, "HISS": 3.62, "TASK": 2.41, "r²SCAN": 2.57}, "−1/−2": {"HSE06": 3.27, "HISS": 3.76, "TASK": 2.92, "r²SCAN": 2.93}}, "passivated": {"+3/+2, which are never the lowest together in HSE06": {"HSE06": -0.95, "HISS": -0.81}, "+3/+1": {"HSE06": -0.98, "HISS": -0.68}, "+2/+1, which are never the lowest together in HSE06": {"HSE06": -1.01, "HISS": -0.56, "TASK": -2.03, "r²SCAN": -1.48}, "+1/0": {"HSE06": 1.5, "HISS": 1.73, "TASK": 1.2, "r²SCAN": 1.1}, "0/−1": {"HSE06": 2.56, "HISS": 2.99, "TASK": 2.25, "r²SCAN": 2.16}}}, "agreement_of_the_functionals": {"spread_of_the_binding_energy_at_mid-gap": "0.21 eV, or 7% of HSE06's binding energy", "all_give_the_reaction_with_the_elements_one_sign": true}, "bare_at_mid-gap_in_HSE06": [{"charge": "0", "net_spin_moment_mu_B": 0, "atoms": [{"atom": "C284", "bonds_angstrom": {"N185": 1.535, "C165": 1.64, "C156": 1.675, "C151": 1.725}, "bond_angles_degrees": [105.1, 108.6, 109.1, 109.9, 110.9, 113.1], "iao_charge": 0.19}], "new_bonds_angstrom": {"C151–C284": 1.73, "C156–C284": 1.68, "C165–C284": 1.64, "N185–C284": 1.54}, "largest_move_of_a_host_atom_angstrom": {"within 5 Å": 0.36, "beyond": 0.18}, "included_correction_for_periodic_images_eV": 0.0}], "passivated_in_HSE06": [{"charge": "+3", "net_spin_moment_mu_B": 0, "atoms": [{"atom": "C284", "bonds_angstrom": {"N185": 1.368, "C165": 1.511, "C156": 1.529}, "bond_angles_degrees": [115.2, 119.2, 123.5], "iao_charge": 0.27}, {"atom": "H285", "bonds_angstrom": {"N189": 1.036}, "iao_charge": 0.34}], "new_bonds_angstrom": {"C156–C284": 1.53, "C165–C284": 1.51, "N185–C284": 1.37, "N189–H285": 1.04}, "largest_move_of_a_host_atom_angstrom": {"within 5 Å": 0.44, "beyond": 0.19}, "hirshfeld_spins": {"C151": 0.23, "C152": -0.05}, "localised_orbitals": [{"eV": -0.76, "spin": "up", "filling": 0.0, "share_on_the_near_atoms": 0.36, "largest_shares": {"C151": 0.29, "C152": 0.12}}, {"eV": -0.01, "spin": "down", "filling": 0.0, "share_on_the_near_atoms": 0.61, "largest_shares": {"C151": 0.48}}, {"eV": 1.33, "spin": "up", "filling": 0.0, "share_on_the_near_atoms": 0.76, "largest_shares": {"C284": 0.35, "N185": 0.13, "C165": 0.05}}], "included_correction_for_periodic_images_eV": 1.14}, {"charge": "+2", "net_spin_moment_mu_B": 1, "atoms": [{"atom": "C284", "bonds_angstrom": {"N185": 1.372, "C165": 1.512, "C156": 1.532}, "bond_angles_degrees": [114.8, 118.8, 123.6], "iao_charge": 0.28}, {"atom": "H285", "bonds_angstrom": {"N189": 1.035}, "iao_charge": 0.33}, {"atom": "C151", "bonds_angstrom": {"Si167": 1.84, "Si166": 1.864, "Si136": 1.915}, "bond_angles_degrees": [109.5, 113.0, 117.8], "iao_charge": -0.83, "iao_charge_in_the_clean_stack": -1.03}], "new_bonds_angstrom": {"C156–C284": 1.53, "C165–C284": 1.51, "N185–C284": 1.37, "N189–H285": 1.04}, "largest_move_of_a_host_atom_angstrom": {"within 5 Å": 0.43, "beyond": 0.16}, "hirshfeld_spins": {"C151": 0.56}, "hyperfine_couplings_MHz": [{"atom": "C151", "isotope": "C-13", "isotropic": 97.6, "principal_values": [36.0, 36.6, 220.3]}, {"atom": "Si167", "isotope": "Si-29", "isotropic": 37.4, "principal_values": [34.2, 37.9, 40.1]}, {"atom": "Si166", "isotope": "Si-29", "isotropic": 32.3, "principal_values": [30.5, 31.6, 34.9]}, {"atom": "C154", "isotope": "C-13", "isotropic": 20.7, "principal_values": [15.3, 15.5, 31.5]}], "localised_orbitals": [{"eV": 0.9, "spin": "down", "filling": 0.0, "share_on_the_near_atoms": 0.68, "largest_shares": {"C151": 0.37, "C284": 0.12, "N185": 0.06}}, {"eV": 1.76, "spin": "up", "filling": 0.0, "share_on_the_near_atoms": 0.78, "largest_shares": {"C284": 0.36, "N185": 0.13}}, {"eV": 2.02, "spin": "down", "filling": 0.0, "share_on_the_near_atoms": 0.68, "largest_shares": {"C284": 0.26, "C151": 0.16, "N185": 0.09}}], "included_correction_for_periodic_images_eV": 0.54}, {"charge": "+1", "net_spin_moment_mu_B": 0, "atoms": [{"atom": "C284", "bonds_angstrom": {"C165": 1.525, "C156": 1.537, "C151": 1.544}, "bond_angles_degrees": [117.6, 120.1, 120.1], "iao_charge": 0.22}, {"atom": "H285", "bonds_angstrom": {"N185": 1.011}, "iao_charge": 0.33}], "new_bonds_angstrom": {"C151–C284": 1.54, "C156–C284": 1.54, "C165–C284": 1.52, "N185–H285": 1.01}, "largest_move_of_a_host_atom_angstrom": {"within 5 Å": 0.48, "beyond": 0.1}, "localised_orbitals": [{"eV": 1.79, "spin": "both", "filling": 0.0, "share_on_the_near_atoms": 0.76, "largest_shares": {"C284": 0.37, "C165": 0.06, "C156": 0.06}}], "included_correction_for_periodic_images_eV": 0.11}, {"charge": "0", "net_spin_moment_mu_B": 1, "atoms": [{"atom": "C284", "bonds_angstrom": {"C165": 1.569, "C156": 1.584, "C151": 1.587}, "bond_angles_degrees": [117.6, 120.2, 120.7], "iao_charge": -0.02}, {"atom": "H285", "bonds_angstrom": {"N185": 1.007}, "iao_charge": 0.33}], "new_bonds_angstrom": {"C151–C284": 1.59, "C156–C284": 1.58, "C165–C284": 1.57, "N185–H285": 1.01}, "largest_move_of_a_host_atom_angstrom": {"within 5 Å": 0.55, "beyond": 0.11}, "hirshfeld_spins": {"C284": 0.49}, "hyperfine_couplings_MHz": [{"atom": "C284", "isotope": "C-13", "isotropic": 120.9, "principal_values": [54.3, 54.4, 254.1]}, {"atom": "Si141", "isotope": "Si-29", "isotropic": -66.4, "principal_values": [-73.7, -63.3, -62.2]}, {"atom": "Si150", "isotope": "Si-29", "isotropic": -63.7, "principal_values": [-71.7, -60.2, -59.0]}, {"atom": "Si136", "isotope": "Si-29", "isotropic": -63.0, "principal_values": [-70.2, -60.1, -58.7]}], "localised_orbitals": [{"eV": 1.23, "spin": "up", "filling": 1.0, "share_on_the_near_atoms": 0.78, "largest_shares": {"C284": 0.39, "C165": 0.06, "C156": 0.06, "C151": 0.06}}, {"eV": 3.25, "spin": "down", "filling": 0.0, "share_on_the_near_atoms": 0.65, "largest_shares": {"C284": 0.31}}], "included_correction_for_periodic_images_eV": 0.0, "near_atoms_angstrom": {"C284": [-0.08, -0.34, -1.42], "H285": [0.08, 0.34, 1.42], "N185": [-0.03, -0.66, 1.44], "C151": [0.33, 1.19, -1.49], "C165": [-1.59, -0.76, -1.54], "C156": [1.01, -1.48, -1.55], "Si195": [1.35, -1.71, 1.5], "Si205": [-1.46, -1.42, 1.98], "Si167": [2.07, 1.79, -0.93], "O255": [2.61, -1.15, 0.66], "O237": [2.4, 1.89, 0.7], "Si174": [2.8, -1.1, -0.97], "Si180": [-3.01, 0.43, -0.96], "Si179": [-2.16, -2.5, -0.94], "Si136": [0.36, 1.34, -3.46], "O273": [-2.31, -0.57, 3.07], "Si141": [1.16, -1.61, -3.45], "Si150": [-1.77, -0.84, -3.46], "O256": [-0.91, 1.46, 3.86]}}, {"charge": "−1", "net_spin_moment_mu_B": 0, "atoms": [{"atom": "C284", "bonds_angstrom": {"H285": 1.094, "C165": 1.634, "C151": 1.65, "C156": 1.661}, "bond_angles_degrees": [101.7, 103.0, 103.2, 112.6, 116.7, 116.8], "iao_charge": -0.15}, {"atom": "H285", "bonds_angstrom": {"C284": 1.094}, "iao_charge": 0.22}], "new_bonds_angstrom": {"C151–C284": 1.65, "C156–C284": 1.66, "C165–C284": 1.63, "C284–H285": 1.09}, "largest_move_of_a_host_atom_angstrom": {"within 5 Å": 0.72, "beyond": 0.19}, "localised_orbitals": [{"eV": 0.87, "spin": "both", "filling": 1.0, "share_on_the_near_atoms": 0.84, "largest_shares": {"N185": 0.44, "H285": 0.09, "C284": 0.09}}], "included_correction_for_periodic_images_eV": 0.16}], "hydrogen's_vibrations_in_r²SCAN": {"charge": "0", "stretches_with_only_that_bond's_atoms_moving_per_cm": [{"bond": "N185–H285", "length_angstrom": 1.009, "with_H": {"harmonic": 3590, "anharmonic_fundamental": 3448}, "with_D": {"harmonic": 2623, "anharmonic_fundamental": 2547}}], "harmonic_modes_of_its_H_with_all_other_atoms_held_per_cm": [413, 1028, 3473], "their_zero_point_energy_eV": {"H": 0.305, "D": 0.216}}, "higher_forms_with_the_passivant": {"charge +2": {"r²SCAN": [{"eV_higher": 0.35, "net_spin_moment_mu_B": 1, "new_bonds_angstrom": {"C156–C284": 1.53, "C165–C284": 1.54, "N185–C284": 1.38, "N186–H285": 1.03}}, {"eV_higher": 0.8, "net_spin_moment_mu_B": 1, "new_bonds_angstrom": {"C156–C284": 1.54, "C165–C284": 1.52, "N185–C284": 1.38, "Si195–O278": 1.97, "O255–H285": 0.97}}, {"eV_higher": 0.89, "net_spin_moment_mu_B": 1, "new_bonds_angstrom": {"C156–C284": 1.52, "C165–C284": 1.54, "N185–C284": 1.38, "O251–H285": 1.02}}]}, "charge +1": {"r²SCAN": [{"eV_higher": 0.29, "net_spin_moment_mu_B": 0, "new_bonds_angstrom": {"C151–H285": 1.08, "C156–C284": 1.53, "C165–C284": 1.54, "N185–C284": 1.37}}, {"eV_higher": 0.81, "net_spin_moment_mu_B": 0, "new_bonds_angstrom": {"C151–C284": 1.73, "C156–C284": 1.68, "C165–C284": 1.64, "N185–C284": 1.57, "N189–H285": 1.03}}, {"eV_higher": 1.16, "net_spin_moment_mu_B": 0, "new_bonds_angstrom": {"C151–C284": 1.55, "C156–H285": 1.08, "C165–C284": 1.54, "N185–C284": 1.4}}, {"eV_higher": 1.23, "net_spin_moment_mu_B": 0, "new_bonds_angstrom": {"C151–C284": 1.73, "C156–C284": 1.68, "C165–C284": 1.65, "N185–C284": 1.56, "N186–H285": 1.03}}, {"eV_higher": 1.64, "net_spin_moment_mu_B": 0, "new_bonds_angstrom": {"C151–C284": 1.72, "C156–C284": 1.69, "C165–C284": 1.65, "N185–C284": 1.55, "Si195–O278": 1.99, "O255–H285": 0.97}}, {"eV_higher": 1.87, "net_spin_moment_mu_B": 0, "new_bonds_angstrom": {"C151–C284": 1.73, "C156–C284": 1.67, "C165–C284": 1.65, "N185–C284": 1.56, "O251–H285": 1.03}}]}, "charge 0": {"r²SCAN": [{"eV_higher": 0.72, "net_spin_moment_mu_B": 1, "new_bonds_angstrom": {"C151–H285": 1.1, "C156–C284": 1.56, "C165–C284": 1.56, "N185–C284": 1.46}}, {"eV_higher": 1.12, "net_spin_moment_mu_B": 1, "new_bonds_angstrom": {"C151–C284": 1.59, "C156–H285": 1.1, "C165–C284": 1.57, "N185–C284": 1.48}}, {"eV_higher": 1.46, "net_spin_moment_mu_B": 1, "new_bonds_angstrom": {"C151–C284": 1.59, "C156–C284": 1.59, "C165–C284": 1.57, "N189–H285": 1.03}}, {"eV_higher": 1.84, "net_spin_moment_mu_B": 1, "new_bonds_angstrom": {"C151–C284": 1.59, "C156–C284": 1.59, "C165–C284": 1.58, "N186–H285": 1.03}}, {"eV_higher": 2.27, "net_spin_moment_mu_B": 1, "new_bonds_angstrom": {"C151–C284": 1.68, "C156–C284": 1.81, "C165–C284": 1.62, "N185–C284": 1.48, "N185–H285": 1.01}, "broken_bonds_angstrom": {"N185–Si195": 2.89}}, {"eV_higher": 2.44, "net_spin_moment_mu_B": 1, "new_bonds_angstrom": {"C151–C284": 1.59, "C156–C284": 1.6, "C165–C284": 1.58, "O255–H285": 0.97}}]}, "charge −1": {"r²SCAN": [{"eV_higher": 0.29, "net_spin_moment_mu_B": 0, "new_bonds_angstrom": {"C151–C284": 1.63, "C156–C284": 1.63, "C165–C284": 1.61, "N185–H285": 1.01}}, {"eV_higher": 1.04, "net_spin_moment_mu_B": 0, "new_bonds_angstrom": {"C156–C284": 1.63, "C165–C284": 1.63, "N185–C284": 1.54, "C284–H285": 1.09}}, {"eV_higher": 1.49, "net_spin_moment_mu_B": 0, "new_bonds_angstrom": {"C151–C284": 1.66, "C156–H285": 1.09, "C165–C284": 1.65, "Si180–C284": 2.13, "N185–C284": 1.54}}, {"eV_higher": 2.17, "net_spin_moment_mu_B": 0, "new_bonds_angstrom": {"C151–C284": 1.63, "C156–C284": 1.63, "C165–C284": 1.61, "N186–H285": 1.03}}, {"eV_higher": 2.73, "net_spin_moment_mu_B": 0, "new_bonds_angstrom": {"C151–C284": 1.62, "C156–C284": 1.63, "C165–C284": 1.61, "O255–H285": 0.97}}]}}, "charges_tried_and_not_held_with_the_passivant": {"TASK": {"+3": "a hole lay in the stack's own filled states, wholly or in part"}, "r²SCAN": {"+3": "a hole lay in the stack's own filled states, wholly or in part", "−2": "an electron lay in the stack's own empty states, wholly or in part", "−3": "an electron lay in the stack's own empty states, wholly or in part"}}, "run_times": ["r²SCAN relaxation in our DFT code, 45 runs (283 to 284 atoms): 42 to 527 s each on 16 vCPUs (AMD EPYC, Intel Xeon, Intel Xeon 6975P-C).", "search of the defect's forms with the learned potential PET-MAD, 6 runs (283 to 284 atoms): 481 to 948 s each on 16 vCPUs (AMD EPYC).", "r²SCAN single point with a search for lower states in our DFT code, 9 runs (283 to 284 atoms): 96 to 495 s each on 16 vCPUs (AMD EPYC, AMD EPYC 9755, Intel Xeon 6975P-C).", "r²SCAN rough single points on the proposed forms in our DFT code, 17 runs (283 to 284 atoms): 33 to 166 s each on 16 vCPUs (AMD EPYC, AMD EPYC 9755, Intel Xeon).", "relaxations with a learned potential, and not DFT, 22 runs (283 to 284 atoms): 4 to 14 s each on one shared H100.", "HSE06 relaxation in our DFT code, 6 runs (283 to 284 atoms): 188 to 584 s each on 16 vCPUs (AMD EPYC).", "HSE06 single point with a search for lower states in our DFT code, 12 runs (283 to 284 atoms): 31 to 85 s each on one H100.", "HSE06 relaxation in our DFT code, 11 runs (283 to 284 atoms): 15 to 29 s each on one H100.", "r²SCAN relaxation in our DFT code, 48 runs (284 atoms): 11 to 31 s each on one H100.", "r²SCAN single point with a search for lower states in our DFT code, 5 runs (284 atoms): 12 to 23 s each on one H100.", "HISS single point with a search for lower states in our DFT code, 10 runs (283 to 284 atoms): 46 to 137 s each on one H100.", "HISS single point with a search for lower states in our DFT code (283 atoms): 56 s on one H200.", "TASK single point with a search for lower states in our DFT code, 10 runs (283 to 284 atoms): 11 to 29 s each on one H100.", "TASK single point with a search for lower states in our DFT code (283 atoms): 86 s on 16 vCPUs (AMD EPYC).", "r²SCAN displacements of hydrogen in our DFT code (284 atoms): 1,138 s on 16 vCPUs (AMD EPYC 9755).", "HSE06 relaxation in our DFT code (284 atoms): 21 s on one H200.", "HSE06 single point with a search for lower states in our DFT code, 2 runs (284 atoms): 29 to 39 s each on one H200."]}